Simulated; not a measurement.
{"formula": "Tm4B3C4", "space_group": "P-1", "property": "orbital make-up of the electronic states", "method": {"name": "r²SCAN, with Löwdin's projections of the states", "program": "our DFT code", "known_error": "In our tests on 61 crystals, our DFT code and VASP agreed within 0.05 eV on a centre and 1 point on a share nine times in ten, but another choice of orbitals often changes a share by 10 to 60% of itself, and typically moves a centre by 0.1 eV, or by 0.3 for an early metal's d and 0.7 for a metal's p."}, "notes": ["Our DFT code projects the states on free atoms' orbitals, made orthogonal by Löwdin's method, and our own script averages over energy, so counts and shares are approximate.", "A shell's centre is the mean energy of the middle 80% of its filled states, over all its element's atoms, and its marks are the means around their 10% and 90% points. Its count includes its share of the bonds, so a formally empty shell has one too.", "Energies are from the Fermi level, and states are counted down to −17 eV. A shell may have gaps between its marks, so its centre is a mean and needn't be a level. Weight in a distant band can pull a mark far out, and the centre too.", "Densities of states are of both spins, and are converged to about 5%, except beside narrow peaks and in dips. Those at the Fermi level are averaged over about 0.1 eV, so beside a steep edge they take in its tail.", "The rest of the states lies in shells that aren't named, such as most elements' outer s, or in no orbital, as between the atoms. Most metals' empty p shells aren't projected on, so their neighbours' counts and shares take in part of that weight.", "The d shell of Tm is wide enough to take in part of the neighbours' states, so its weight in the filled states and at the Fermi level can be too high.", "The remaining notes are on the crystal's structure and ground state.", "Tm is calculated as trivalent, with its 4f electrons held in the core, so their moment and levels are left out. Its PAW file is pslibrary's, regenerated with an added f projector that was set by agreement with VASP."], "values": {"filled_shells": {"Tm 5d": {"electrons_per_atom": 1.9, "centre_eV": null, "lower_mark_eV": null, "upper_mark_eV": -0.8}, "B 2p": {"electrons_per_atom": 2.3, "centre_eV": null, "lower_mark_eV": null, "upper_mark_eV": -1.9}, "C 2p": {"electrons_per_atom": 3.4, "centre_eV": -3.09, "lower_mark_eV": -5.7, "upper_mark_eV": -1.1}}, "states_at_the_fermi_level_per_eV_per_atom": 0.15, "mean_states_per_eV_per_atom_in_ranges_from_the_fermi_level": {"−1.5 to 0 eV": 0.26, "−0.3 to 0 eV": 0.17, "0 to 0.3 eV": 0.16, "0 to 1.5 eV": 0.18}, "shares_at_the_fermi_level_percent": {"Tm 5d": 48, "C 2p": 29, "B 2p": 19, "the rest": 4}, "states_at_the_fermi_level_per_eV_per_atom_of_its_element": {"Tm 5d": 0.2, "B 2p": 0.11, "C 2p": 0.13}}, "structure": {"cell": {"a": 3.437, "b": 3.529, "c": 11.8, "alpha": 92.59, "beta": 96.72, "gamma": 90.1}, "sites": [["Tm", "2i", 0.1903, 0.9778, 0.3496], ["Tm", "2i", 0.3967, 0.5506, 0.8592], ["B", "1a", 0, 0, 0], ["B", "2i", 0.2641, 0.5061, 0.5411], ["C", "2i", 0.0991, 0.9414, 0.1217], ["C", "2i", 0.3169, 0.5253, 0.6688]], "relaxed_in": "r²SCAN", "starting_structure": "a calculated one from the Materials Project"}, "ground_state": {"method": "r²SCAN", "program": "our DFT code", "energy_above_hull_meV_per_atom": 0, "magnetic_order_without_4f_moments": "none"}, "notes_on_the_results": {"notes": ["Part of Tm 5d lies far down, among the s bands, which pull its lower mark down to −10.5 eV, and can pull its centre too, which comes out at −3.60 eV, so neither is given as a value.", "Part of B 2p lies far down, among the s bands, which pull its lower mark down to −11.5 eV, and can pull its centre too, which comes out at −5.00 eV, so neither is given as a value.", "Within 1.5 eV of the Fermi level the density of states, per eV and atom and averaged over about 0.1 eV, is highest (0.40) at −1.20 eV. Within 1.5 eV of the Fermi level it is lowest (0.15) at +0.90 eV."]}, "run_times": {"this_property": ["Our DFT code, r²SCAN single point with density of states (11 atoms, 300 k-points, 2,166-point k-mesh for the density of states): 46 s on 16 vCPUs (AMD EPYC)."]}}